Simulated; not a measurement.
{"formula": "Cs2Mg2InCl7", "space_group": "I4/mmm", "property": "orbital make-up of the electronic states", "method": {"name": "r²SCAN+rVV10, with Löwdin's projections of the states", "program": "our DFT code", "known_error": "In our tests on 61 crystals, our DFT code and VASP agreed within 0.05 eV on a centre and 1 point on a share nine times in ten, but another choice of orbitals often changes a share by 10 to 60% of itself, and typically moves a centre by 0.1 eV, or by 0.3 for an early metal's d and 0.7 for a metal's p."}, "notes": ["Our DFT code projects the states on free atoms' orbitals, made orthogonal by Löwdin's method, and our own script averages over energy, so counts and shares are approximate.", "A shell's centre is the mean energy of the middle 80% of its filled states, over all its element's atoms, and its marks are the means around their 10% and 90% points. Its count includes its share of the bonds, so a formally empty shell has one too.", "Energies are from the valence-band top, and states are counted down to −17 eV. A shell may have gaps between its marks, so its centre is a mean and needn't be a level. Weight in a distant band can pull a mark far out, and the centre too.", "The shares of the highest filled and the lowest empty state are means over any states that are degenerate with them. Those within 0.3 eV can differ, since a flatter band nearby can outweigh that state.", "The rest of the states lies in shells that aren't named, such as most elements' outer s, or in no orbital, as between the atoms. Most metals' empty p shells aren't projected on, so their neighbours' counts and shares take in part of that weight.", "The empty d shell of Cs isn't projected on, so the other atoms' shares take in part of that weight.", "These states are calculated without spin–orbit coupling, which would split Cs 5p and In 5p.", "The remaining notes are on the crystal's structure and ground state.", "The gap of a halide in r²SCAN+rVV10 is typically 25 to 35% too narrow, by our tests."], "values": {"filled_shells": {"Cs 5p": {"electrons_per_atom": 6.0, "centre_eV": -6.75, "lower_mark_eV": -6.9, "upper_mark_eV": -6.3}, "In 5s": {"electrons_per_atom": 2.0, "centre_eV": -1.43, "lower_mark_eV": -3.7, "upper_mark_eV": -0.1}, "In 5p": {"electrons_per_atom": 0.7, "centre_eV": null, "lower_mark_eV": null, "upper_mark_eV": -1.5}, "Cl 3p": {"electrons_per_atom": 5.7, "centre_eV": -2.02, "lower_mark_eV": -3.7, "upper_mark_eV": -1.0}}, "shares_within_0.3_eV_of_the_valence_band_top_percent": {"In 5s": 57, "Cl 3p": 41, "the rest": 2}, "shares_within_0.3_eV_of_the_conduction_band_bottom_percent": {"In 5p": 78, "Cl 3p": 6, "the rest": 16}, "shares_of_the_highest_filled_state_percent": {"In 5s": 59, "Cl 3p": 40, "the rest": 1}, "shares_of_the_lowest_empty_state_percent": {"In 5p": 64, "Cl 3p": 2, "the rest": 34}}, "structure": {"cell": {"a": 5.008, "c": 26.592}, "sites": [["Cs", "4e", 0, 0, 0.1826], ["Mg", "4e", 0, 0, 0.4064], ["In", "2a", 0, 0, 0], ["Cl", "2b", 0, 0, 0.5], ["Cl", "4e", 0, 0, 0.3131], ["Cl", "8g", 0, 0.5, 0.0903]], "relaxed_in": "r²SCAN+rVV10", "starting_structure": "a calculated one from the Alexandria database"}, "ground_state": {"method": "r²SCAN+rVV10", "program": "our DFT code", "energy_above_hull_meV_per_atom": 42, "magnetic_order": "none"}, "notes_on_the_results": {"notes": ["Part of In 5p lies far down, among the s bands, which pull its lower mark down to −14.6 eV, and can pull its centre too, which comes out at −4.89 eV, so neither is given as a value.", "The highest energy at which Cs 5p holds most of the states is −6.62 eV, and the next band begins 1.55 eV above that."]}, "run_times": {"this_property": ["Our DFT code, r²SCAN+rVV10 single point with density of states (12 atoms, 5×5×5 k-mesh, 11×11×11 k-mesh for the density of states): 57 s on 16 vCPUs (Intel Xeon)."]}}